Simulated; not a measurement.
{"formula": "Cu4P", "space_group": "I-42m", "property": "Bader charges", "method": {"name": "r²SCAN, with Bader's analysis of the density", "program": "our DFT code", "known_error": "In our tests on over 100 crystals, our DFT code's and VASP's mean charges of an element differed by 0.01 e in the median, and by about 0.3 e at most, in perchlorates, where our DFT code's match a calculation with all the electrons."}, "notes": ["A Bader charge is not an oxidation state: in a salt it's usually smaller, and in an alloy it also counts how the atoms share the space.", "Our own script averages the atoms' charges, and gives any maximum of the density on a bond between two like atoms of a non-metal or metalloid to those atoms.", "Electrons between the atoms, as in an electride, count as an atom's unless the density has a maximum there."], "values": {"mean_charges_e": {"Cu": 0.17, "P": -0.67}, "mean_basin_volumes_Å3": {"Cu": 12.3, "P": 14.9}}, "structure": {"cell": {"a": 4.787, "c": 5.604}, "sites": [["Cu", "8i", 0.1897, 0.1897, 0.3398], ["P", "2a", 0, 0, 0]], "relaxed_in": "r²SCAN", "starting_structure": "a calculated one from the Alexandria database"}, "ground_state": {"method": "r²SCAN", "program": "our DFT code", "energy_above_hull_meV_per_atom": 86, "magnetic_order": "none"}, "run_times": {"this_property": ["Our DFT code, r²SCAN single point with Bader charges (5 atoms, 11×11×11 k-mesh): 24 s on 4 vCPUs (AMD EPYC)."]}}